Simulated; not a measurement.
{"material": "amorphous Sb₂₅Te₆₆Se₉", "family": "chalcogenide glasses", "design": {"Ge": 0, "As": 0, "Sb": 25, "Si": 0, "Ga": 0, "chalcogens": {"Te": 88, "Se": 12}}, "nominal_atomic_percent": {"Sb": 25, "Te": 66.0, "Se": 9.0}, "method": "One small cell of this glass, which a learned potential quenched from the melt. r²SCAN-D3 in the DFT code relaxed the atoms without spin, in a cell whose volume the potential had set, and HSE06 was run on the result. A gap lies between a cell's highest filled and lowest empty levels at Γ. The gap without tail states leaves about four orbitals per hundred atoms out of each band. The formation energy is from the elements' crystals, with no correction. The quench is many orders of magnitude faster than any real melt's, and the glass has no hydrogen or pores, so a deposited film may be denser or lighter. This composition may crystallise or unmix when it is really melted. In tests r²SCAN-D3 lowered the potential's resting cells by 20 to 75 meV/atom, so the potential's structures are approximate. No glass with Sb and without Ge was compared with measurements. In such selenides this potential has given Sb four Se at 2.72 Å, where measured Ge–Ga–Sb–Se glasses have three at 2.58 Å, so this network may be its artefact.", "check_against_measurements": "None of these values has been checked against measurements.", "atoms_in_the_cell": {"Sb": 20, "Se": 7, "Te": 52}, "shows_crystalline_order": false, "formation_energy_ev_per_atom": 0.012, "r2scan_gap_ev": 0.453, "r2scan_gap_without_tail_states_ev": 0.913, "hse06_gap_ev": 0.708, "hse06_gap_without_tail_states_ev": 1.196, "relaxation": {"converged": true, "steps": 33, "energy_change_ev": -2.708, "largest_force_left_ev_per_angstrom": 0.024}, "structure_from_the_learned_potential": {"cubic_cell_side_angstrom": 13.902, "positions_angstrom": {"Sb": [[10.995, 12.544, 0.313], [9.752, 11.576, 3.807], [0.079, 4.735, 9.361], [7.042, 7.863, 8.65], [11.681, 3.196, 2.442], [7.888, 1.966, 1.287], [3.066, 10.666, 0.99], [10.206, 5.396, 9.202], [0.304, 7.78, 12.932], [4.182, 3.212, 4.26], [13.891, 11.841, 12.421], [3.652, 0.29, 6.876], [2.411, 9.168, 5.05], [12.87, 7.5, 6.579], [7.171, 6.084, 3.08], [2.198, 0.65, 0.342], [11.08, 8.645, 10.727], [4.515, 4.334, 9.184], [4.007, 7.043, 11.82], [6.828, 4.708, 7.448]], "Se": [[11.948, 4.604, 10.965], [0.909, 12.207, 1.286], [10.327, 11.138, 10.601], [12.01, 9.133, 13.241], [1.543, 13.848, 11.817], [3.985, 6.953, 9.17], [10.417, 13.813, 2.486]], "Te": [[5.995, 13.885, 2.441], [9.482, 4.841, 4.641], [8.963, 6.667, 0.754], [4.075, 11.497, 3.731], [12.714, 11.632, 9.671], [5.942, 9.19, 12.47], [1.715, 4.708, 12.077], [4.883, 5.818, 5.154], [8.503, 12.598, 7.717], [4.811, 13.067, 13.859], [1.535, 6.528, 5.877], [11.168, 0.997, 12.627], [8.596, 7.011, 11.261], [13.256, 2.262, 0.176], [2.016, 9.847, 11.905], [1.3, 8.26, 1.802], [8.408, 8.584, 4.943], [12.169, 0.139, 5.881], [8.36, 11.779, 13.51], [0.287, 1.746, 9.122], [8.075, 10.103, 1.915], [9.785, 4.173, 0.054], [8.516, 13.752, 11.17], [4.15, 12.425, 10.726], [5.037, 0.852, 9.494], [3.703, 2.909, 12.741], [1.503, 12.54, 7.96], [10.927, 11.505, 6.759], [2.411, 13.707, 4.15], [7.479, 12.824, 5.145], [12.167, 4.693, 6.904], [11.163, 7.478, 3.642], [13.773, 10.498, 5.241], [5.412, 8.227, 1.746], [13.861, 2.175, 4.229], [5.942, 9.151, 6.232], [6.004, 4.964, 11.698], [13.04, 5.698, 2.358], [8.56, 3.151, 9.229], [3.402, 6.286, 1.412], [1.763, 3.78, 2.597], [8.778, 2.133, 4.608], [2.614, 2.942, 6.782], [11.605, 1.312, 8.306], [6.853, 1.623, 12.467], [5.856, 3.958, 1.576], [3.087, 10.25, 7.624], [6.354, 10.417, 10.011], [6.419, 2.103, 6.174], [12.482, 9.962, 2.785], [9.721, 8.519, 7.727], [13.819, 7.881, 9.322]]}}, "structure_relaxed_by_dft": {"cubic_cell_side_angstrom": 13.902, "positions_angstrom": {"Sb": [[11.372, 12.556, 0.042], [9.38, 11.679, 4.318], [0.057, 4.783, 9.572], [6.826, 8.07, 8.521], [11.902, 1.991, 2.49], [7.924, 1.839, 1.548], [3.097, 10.562, 0.862], [10.061, 5.316, 9.322], [0.182, 7.663, 12.805], [4.116, 3.271, 4.343], [0.198, 11.863, 12.118], [3.394, 0.031, 6.059], [2.308, 9.145, 4.787], [12.604, 7.693, 6.685], [7.375, 6.108, 3.158], [2.458, 0.512, 0.168], [10.908, 8.86, 10.62], [4.565, 4.739, 9.165], [3.987, 7.166, 12.091], [6.826, 4.921, 7.345]], "Se": [[11.836, 4.778, 11.159], [1.008, 12.124, 0.978], [10.743, 11.494, 10.622], [11.989, 9.027, 13.168], [1.93, 13.717, 11.588], [4.082, 7.295, 9.194], [11.728, 13.239, 2.551]], "Te": [[5.785, 0.161, 2.523], [9.357, 4.643, 4.758], [8.807, 6.821, 0.753], [3.708, 11.388, 3.668], [12.98, 12.141, 9.51], [6.032, 9.053, 13.087], [1.772, 4.677, 12.14], [4.686, 5.853, 5.282], [7.995, 12.916, 8.041], [4.996, 12.897, 0.096], [1.112, 6.265, 6.198], [11.25, 1.179, 12.645], [8.283, 6.748, 11.082], [13.49, 2.179, 0.169], [2.027, 9.627, 11.776], [1.193, 8.087, 1.665], [8.428, 9.008, 4.91], [12.207, 0.202, 6.055], [8.514, 12.245, 13.766], [0.043, 1.915, 9.479], [7.854, 10.065, 2.183], [9.982, 4.443, 0.278], [8.532, 13.865, 11.48], [4.567, 11.794, 10.414], [5.501, 0.132, 8.935], [3.846, 2.773, 12.309], [1.516, 12.348, 7.478], [10.764, 11.761, 6.894], [1.781, 13.745, 3.727], [7.044, 12.879, 5.372], [12.623, 4.791, 6.811], [11.473, 6.971, 3.507], [13.729, 10.487, 5.034], [5.41, 8.39, 2.022], [0.229, 2.326, 4.275], [5.838, 9.529, 6.157], [5.97, 5.012, 11.735], [12.474, 5.141, 1.719], [8.43, 3.057, 9.178], [3.437, 6.426, 1.139], [1.771, 3.96, 2.578], [8.524, 1.984, 4.88], [2.636, 2.617, 6.832], [11.486, 1.763, 8.217], [7.282, 2.168, 12.658], [6.054, 4.011, 1.791], [2.936, 9.947, 7.507], [6.835, 10.261, 10.451], [6.2, 2.31, 6.462], [12.309, 9.603, 2.769], [9.626, 8.773, 7.755], [13.406, 8.26, 9.408]]}}, "run_times": ["a learned potential's quench at 0.5 K/ps in LAMMPS, 4 melts to a run, 4 runs (400 atoms): 3,754 to 7,328 s each on 4 vCPUs (AMD EPYC, Intel Xeon).", "a learned potential's quench of 6 small cells in LAMMPS (80 atoms): 258 s on 4 vCPUs (AMD EPYC).", "r²SCAN-D3 relaxation, 6 runs (79 to 82 atoms): 245 to 904 s each on 16 vCPUs (AMD EPYC, Intel Xeon).", "r²SCAN-D3 single point, 6 runs (79 to 82 atoms): 11 to 19 s each on 16 vCPUs (AMD EPYC, Intel Xeon).", "HSE06 single point, 6 runs (79 to 82 atoms): 32 to 77 s each on 16 vCPUs (AMD EPYC, Intel Xeon)."]}